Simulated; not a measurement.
{"formula": "RhCu5Au2", "space_group": "I4/mmm", "property": "optical response and colour of a metal", "method": {"name": "r²SCAN", "program": "dft", "known_error": "In our tests on 21 metals, its reflectance near 633 nm missed the measured one by 4 percentage points in the median, but by 19 to 28 in copper, TiN and AuAl₂, and in an earlier test by 38 in VN."}, "notes": ["The spectrum is that of independent particles, without local fields or spin–orbit coupling. The free electrons' damping isn't calculated, but taken as 0.1 eV. The transitions between bands are smeared by 0.1 eV, and their lifetimes, which would smooth peaks and dips, are left out.", "A reflectance is a flat surface's at normal incidence, and the colour is that of its mirror reflection in daylight. They and ε are means over polarisations. The film is free-standing and has that mean ε, and the sunlight is AM1.5G. The sphere is far smaller than the wavelength, and a value for a range is a mean over photon energy.", "r²SCAN puts the filled d bands of Cu and Au too high, so any transitions from them begin too low, in a true metal by some tenths of an eV.", "The lowest plasmon is taken as the first energy at which ε₁ rises through zero with an ε₂ under 2, or under 5 if that zero is sharp."], "values": {"unscreened_plasma_energy_of_free_electrons_eV": 4.26, "least_unscreened_plasma_energy_over_polarisations_eV": 4.14, "polarisation_of_plasmon_and_onset": "none, as they are those of the mean ε", "lowest_plasmon_eV": null, "interband_onset_eV": null, "reflectance_percent": {"450 nm": 59, "550 nm": 66, "633 nm": 69, "650 nm": 70}, "permittivity_at_633_nm": {"ε1": -13, "ε2": 20}, "interband_ε2": {"0.5 eV": 91, "0.75 eV": 52, "1 eV": 71, "1.25 eV": 53, "1.5 eV": 33, "2 eV": 19, "3 eV": 9.7, "5 eV": 6.3}, "plasmonic_quality_−ε1/ε2_at_633_nm": 0.68, "colour_CIELAB": {"L*": 85, "a*": 1, "b*": 6, "C*": 6}, "sunlight_absorbed_by_an_opaque_piece_percent": 31, "daylight_through_a_10_nm_film_percent": 25, "width_of_hyperbolic_range_eV": 0.0, "absorption_of_a_small_sphere_in_water_um2_per_um3": {"400 to 700 nm": 18, "700 to 1350 nm": 3.0}, "mean_interband_ε2_from_800_to_2500_nm": 58}, "structure": {"cell": {"a": 3.934, "c": 13.791}, "sites": [["Rh", "2a", 0, 0, 0], ["Cu", "2b", 0, 0, 0.5], ["Cu", "8g", 0, 0.5, 0.1162], ["Au", "4e", 0, 0, 0.2487]], "relaxed_in": "r²SCAN", "starting_structure": "a calculated one from the Alexandria database"}, "ground_state": {"method": "r²SCAN", "program": "dft", "energy_above_hull_meV_per_atom": 30, "magnetic_order": "none"}, "notes_on_the_results": {"notes": ["The free electrons' plasma energy is 4.26 eV (4.3 across c and 4.1 along c). The mean ε₁ first rises through zero at 0.82 eV, but with an ε₂ of 54 that is too damped to count as a plasmon. The mean ε has no plasmon up to 24 eV.", "Up to 8 eV, the mean ε₂ of the transitions between bands has a local peak of 74 at 1.0 eV. It is already over 1 at 0.3 eV, the lowest energy that is looked at, so no onset is given.", "At 633 nm, depending on the polarisation, it reflects 70% across c and 68% along c, a contrast of 2 points.", "The absorption of a small sphere of it in water has no strong, clear peak between 0.5 and 5 eV, but rises to 74 μm² per μm³ by 5 eV. The sphere's plasmon needs ε₁ near −3.5 and a small ε₂.", "From 6.84 eV to 7.77 eV, ε₁ is negative for one polarisation and positive for another, and that is the widest of several such stretches. But to count as hyperbolic it has to be larger in size than ε₂ in both, and no such range is 0.05 eV wide. Within that stretch it comes nearest at 7.34 eV, where ε is −0.33 + 3.5i across c and 0.35 + 3.7i along c."]}, "run_times": {"this_property": ["r²SCAN single point with independent-particle optics (8 atoms, 576 k-points, 117 bands, k·p interpolation between the k-points): 1.8 min on 4 vCPUs (AMD EPYC)."]}}